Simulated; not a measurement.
{"formula": "TiZn2", "space_group": "P6_3/mmc", "property": "optical response and colour of a metal", "method": {"name": "r²SCAN", "program": "dft", "known_error": "In our tests on 21 metals, its reflectance near 633 nm missed the measured one by 4 percentage points in the median, but by 19 to 28 in copper, TiN and AuAl₂, and in an earlier test by 38 in VN."}, "notes": ["The spectrum is that of independent particles, without local fields or spin–orbit coupling. The free electrons' damping isn't calculated, but taken as 0.1 eV. The transitions between bands are smeared by 0.1 eV, and their lifetimes, which would smooth peaks and dips, are left out.", "A reflectance is a flat surface's at normal incidence, and the colour is that of its mirror reflection in daylight. They and ε are means over polarisations. The film is free-standing and has that mean ε, and the sunlight is AM1.5G. The sphere is far smaller than the wavelength, and a value for a range is a mean over photon energy.", "These are the figures of the magnetic order that is given, and can change much with that order. The plasma energy and colour can be far off if the moments are false.", "The lowest plasmon is taken as the first energy at which ε₁ rises through zero with an ε₂ under 2, or under 5 if that zero is sharp. The strongest peak of energy loss can lie far higher. Over 8 eV ε₁ often grazes zero, so the plasmon can be many eV wide, and another zero could have counted. Its energy hasn't been tested against measurement.", "The remaining notes are on the crystal's structure and ground state.", "r²SCAN can give a metal moments that are too large, or that the real one lacks, and can choose the wrong order."], "values": {"unscreened_plasma_energy_of_free_electrons_eV": 3.56, "least_unscreened_plasma_energy_over_polarisations_eV": 3.33, "polarisation_of_plasmon_and_onset": "along c", "lowest_plasmon_eV": 14.53, "interband_onset_eV": null, "reflectance_percent": {"450 nm": 50, "550 nm": 53, "633 nm": 57, "650 nm": 57}, "permittivity_at_633_nm": {"ε1": -3.4, "ε2": 19}, "interband_ε2": {"0.5 eV": 50, "0.75 eV": 44, "1 eV": 36, "1.25 eV": 30, "1.5 eV": 29, "2 eV": 19, "3 eV": 10, "5 eV": 12}, "plasmonic_quality_−ε1/ε2_at_633_nm": 0.18, "colour_CIELAB": {"L*": 78, "a*": 0, "b*": 4, "C*": 4}, "sunlight_absorbed_by_an_opaque_piece_percent": 42, "daylight_through_a_10_nm_film_percent": 26, "width_of_hyperbolic_range_eV": 0.0, "absorption_of_a_small_sphere_in_water_um2_per_um3": {"400 to 700 nm": 18, "700 to 1350 nm": 4.8}, "mean_interband_ε2_from_800_to_2500_nm": 37}, "structure": {"cell": {"a": 5.021, "c": 8.109}, "sites": [["Ti", "4f", "1/3", "2/3", 0.0653], ["Zn", "2a", 0, 0, 0], ["Zn", "6h", 0.8287, 0.6574, 0.25]], "relaxed_in": "r²SCAN", "starting_structure": "a measured one from the Crystallography Open Database"}, "ground_state": {"method": "r²SCAN", "program": "dft", "energy_above_hull_meV_per_atom": 0, "magnetic_order": "ferromagnetic"}, "notes_on_the_results": {"notes": ["The free electrons' plasma energy is 3.56 eV (3.3 across c and 4.0 along c). The plasmon is given for light polarised along c, where the crystal conducts best. That polarisation's ε₁ first rises through zero at 1.24 eV, but with an ε₂ of 30 that is too damped to count as a plasmon. The lowest zero that is sharp, or has little loss, is the plasmon at 14.53 eV.", "Up to 8 eV, the mean ε₂ of the transitions between bands has a local peak of 17 at 5.4 eV. For light polarised along c, the ε₂ of the transitions between bands is already over 1 at 0.3 eV, the lowest energy that is looked at, so no onset is given. A clear window, in which it stays under 1 just above the plasmon, is looked for only where the plasmon lies under 5 eV.", "At 633 nm, depending on the polarisation, it reflects 58% across c and 54% along c, a contrast of 4 points.", "The absorption of a small sphere of it in water has no strong, clear peak between 0.5 and 5 eV. The sphere's plasmon needs ε₁ near −3.5 and a small ε₂.", "From 3.20 eV to 3.52 eV, ε₁ is negative for one polarisation and positive for another, and that is the widest of several such stretches. But to count as hyperbolic it has to be larger in size than ε₂ in both, and no such range is 0.05 eV wide. Within that stretch it comes nearest at 3.41 eV, where ε is 1.0 + 9.0i across c and −1.1 + 8.9i along c."]}, "run_times": {"this_property": ["r²SCAN single point with independent-particle optics (12 atoms, 600 k-points, 75 empty bands, spin-polarised): 8.1 min on 16 vCPUs (AMD EPYC)."]}}